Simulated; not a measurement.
{"formula": "AgCu3F6", "space_group": "C2/m", "property": "electric field gradients and quadrupole couplings", "method": {"name": "r²SCAN+U (U = 3 eV on Cu)", "program": "dft", "known_error": "In our tests on 74 crystals, none a known magnet or with a U, 83 quadrupole couplings lay typically 10% from the measured ones, but small ones can be far off, and in four salts with nearly degenerate d orbitals Fe's Mössbauer splittings were mostly 1.6 to 3 times too large."}, "notes": ["The gradients are for atoms at rest. Vzz is the tensor's principal value of largest size. A coupling is the size of eQVzz/h, for the isotope's tabulated quadrupole moment Q (Stone, IAEA, INDC(NDS)-0833, 2021). A site's number counts its element's sites in the structure's order.", "The gradients are those of the magnetic state, whose order, uneven filling of the orbitals or slight distortion can give a site a gradient or an asymmetry that the structure's symmetry forbids. Where it makes a site's atoms differ, the largest is given. An NQR line leaves out the hyperfine field of that order, which would split it.", "The remaining notes are on the crystal's structure and ground state.", "In our tests on five chlorides and bromides, the gap in r²SCAN with a U was up to 1.5 eV too narrow. We have tested no fluoride, whose gap may be several eV too narrow.", "r²SCAN+U can choose the wrong magnetic order, or give one to a crystal that really has none.", "Where Cu is beyond divalent, the gap and the moments can be false: r²SCAN with a U gave both to LaCuO₃, whose films are paramagnetic metals (Wang et al., arXiv:2504.07369, 2025).", "With a U, an order of the d orbitals can distort a crystal far more than it really does."], "caution": "The crystal's structure or ground state is in some doubt; see the notes after the results.", "structure": {"cell": {"a": 10.817, "b": 7.307, "c": 3.142, "beta": 92.59}, "sites": [["Ag", "2a", 0, 0, 0], ["Cu", "2b", 0, 0.5, 0], ["Cu", "4f", 0.25, 0.25, 0.5], ["F", "4i", 0.1895, 0, 0.4673], ["F", "8j", 0.1242, 0.2966, 0.8944]], "relaxed_in": "r²SCAN+U (U = 3 eV on Cu)", "starting_structure": "a calculated one from the Alexandria database"}, "values": {"sites": {"Ag": {"Vzz_1e21_V_per_m2": 7.63, "asymmetry": 0.39}, "Cu1": {"Vzz_1e21_V_per_m2": 11.9, "asymmetry": 0.04, "Vzz_axis": "at 89° to its shortest bond (to F)", "isotope": "63Cu", "quadrupole_coupling_size_MHz": 63.4, "highest_NQR_line_MHz": 31.7}, "Cu2": {"Vzz_1e21_V_per_m2": -20.4, "asymmetry": 0.24, "Vzz_axis": "at 90° to its shortest bond (to F)", "isotope": "63Cu", "quadrupole_coupling_size_MHz": 109, "highest_NQR_line_MHz": 54.9}, "F1": {"Vzz_1e21_V_per_m2": 9.73, "asymmetry": 0.72}, "F2": {"Vzz_1e21_V_per_m2": 8.52, "asymmetry": 0.32}}}, "ground_state": {"method": "r²SCAN+U", "program": "dft", "energy_above_hull_meV_per_atom": 90, "magnetic_order": "antiferromagnetic"}, "notes_on_the_results": {"notes": ["By Löwdin's projections, Cu1's d orbitals hold 9.80 electrons, and dxy + dx²−y² − (dxz + dyz)/2 − dz² is −0.03, with z along the axis of Vzz; Cu2's d orbitals hold 9.22 electrons, and dxy + dx²−y² − (dxz + dyz)/2 − dz² is −0.72, with z along the axis of Vzz. These counts move charge from anions to cations, so they compare only between sites with like neighbours, and to about 0.03 electron. A positive imbalance makes Vzz more positive, but uneven p orbitals, which aren't counted, often outweigh it.", "The remaining notes are on the crystal's structure and ground state.", "The crystal's relaxation began in space group Cmmm with 10 atoms in the primitive cell, and didn't keep that symmetry.", "The electrons with a U may settle in several states, and this is the lowest that a search found in this cell."]}, "run_times": {"this_property": ["r²SCAN+U single point with electric field gradients (10 atoms, 300 k-points, spin-polarised): 32 s on 16 vCPUs (AMD EPYC).", "r²SCAN+U single point (10 atoms, 300 k-points, spin-polarised): 55 s on 16 vCPUs (AMD EPYC).", "Together these used 23 vCPU-minutes."]}}